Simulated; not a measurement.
{"material": "amorphous B₇₄Si₂₆ at 2.229 g/cm³", "family": "covalent amorphous films", "design": {"base": "B", "second": "Si", "second_percent": 26, "third": null, "third_percent": 0, "fourth": null, "fourth_percent": 0, "packing": 93}, "nominal_atomic_percent": {"B": 74.0, "Si": 26.0}, "method": "One cell of this glass, which learned potentials quenched from the melt and DFT then relaxed. One cell's values scatter about the glass's. Springs hindered gas molecules from forming while it was hot, and where there is Si they also hinder any O from bonding to C or H. The density is an input. So fast a quench leaves far more dangling bonds than a real film has, and the composition may really crystallise or unmix. VASP then calculated the cells in r²SCAN+rVV10 at one k-point, without spin. A cell counts as relaxed if no force is over 0.15 eV/Å. A learned potential proposes how the ions follow a strain or a field, and directions in which it slides are pinned. That can leave one cell's modulus a fifth too high. The moduli are Voigt's averages, an upper bound. Neighbours are counted within 0.4 Å of the sum of their covalent radii but not across four-membered rings, and their means are over the atoms other than hydrogen. The mean bond length averages each kind of bond's median, and leaves out bonds to hydrogen. The formation energy is from the elements' crystals and molecules, whose runs had their own cutoff and k-meshes, with no correction. The electrons' responses are plain r²SCAN's. The spectrum is of independent electrons on a finer mesh, with the empty bands raised by HSE06's shift. The index is at 633 nm, from ε∞ in a finite field, with that spectrum's dispersion. A defect's absorption can pull a cell's index below √ε∞.", "check_against_measurements": {"summary": "Against measurements on deposited films, at their measured densities, this method's mean error, and its root-mean-square error in a change, were: Young's modulus 15% high and 31% (9 cases, and 4 with no value); index 31% high and 76% (10 cases, and 7 with no value); dielectric constant κ 4% low and 23% (13 cases, and 1 with no value). Over amorphous materials of all sorts, they were 1% high and 2% for 50 bond lengths, and 1% high and 13% for 53 coordination numbers. The index did no better than predicting no change. No formation energy or thermal conductivity was compared.", "properties": {"Young's modulus": {"bar": "missed, with an error in a change of 31%, against a bar of 22% and 143% for predicting no change", "least_change_taken_as_resolved": "37%"}, "dielectric constant κ": {"bar": "missed, with an error in a change of 23%, against a bar of 15% and 40% for predicting no change", "least_change_taken_as_resolved": "27%"}, "mean bond length": {"bar": "missed, with an error in a change of 2.7% among films, against a bar of 2% and 22% for predicting no change", "least_change_taken_as_resolved": "4%"}, "mean coordination number": {"bar": "missed, with an error in a change of 13% (15% among films), against a bar of 10% and 69% for predicting no change", "least_change_taken_as_resolved": "17%"}}, "failed": {"refractive index": "an error in a change of 76%, against a bar of 3.5% and 18% for predicting no change"}}, "atoms_in_the_cell": {"B": 74, "Si": 26}, "density_g_per_cm3": 2.229, "youngs_modulus_gpa": 184.82, "mean_coordination": 5.26, "mean_bond_length_angstrom": 1.909, "formation_energy_ev_per_atom": 0.304, "pressure_gpa": -4.874, "bulk_modulus_gpa": 111.576, "shear_modulus_gpa": 75.503, "hse06_gap_between_levels_at_gamma_ev": 0.684, "failures": ["It gave no response to a field. Its gap in r²SCAN is under 0.25 eV, which is too narrow for a finite field."], "structure_from_the_learned_potential": {"cubic_cell_side_angstrom": 10.446, "positions_angstrom": {"B": [[1.589, 4.633, 5.49], [3.078, 8.378, 3.573], [5.049, 6.185, 3.053], [5.409, 4.797, 7.189], [9.91, 5.472, 0.039], [9.058, 3.42, 5.978], [8.154, 5.747, 0.828], [8.467, 3.268, 2.596], [8.242, 2.97, 10.011], [5.106, 2.972, 9.526], [3.274, 1.064, 0.334], [4.861, 7.897, 3.265], [1.606, 7.723, 2.582], [8.164, 5.002, 2.416], [4.255, 8.884, 1.998], [8.076, 7.198, 7.507], [8.127, 4.732, 9.864], [5.89, 8.229, 6.402], [5.998, 9.695, 8.986], [4.549, 2.693, 4.696], [9.923, 2.432, 10.434], [5.586, 9.646, 7.274], [2.051, 6.339, 8.234], [10.011, 8.943, 9.09], [3.938, 6.77, 4.283], [3.578, 5.86, 9.297], [3.627, 2.024, 9.522], [6.256, 3.731, 4.558], [0.585, 3.926, 10.393], [5.012, 7.232, 1.459], [2.04, 7.497, 0.792], [7.387, 2.619, 3.803], [4.524, 4.396, 8.767], [9.616, 3.88, 9.407], [1.441, 0.663, 8.366], [0.564, 6.717, 7.25], [2.937, 0.508, 9.087], [2.511, 8.914, 1.755], [10.228, 2.933, 1.885], [5.723, 3.471, 6.199], [8.691, 9.796, 9.604], [9.781, 4.382, 2.787], [4.676, 2.01, 6.38], [6.548, 1.208, 3.22], [8.681, 1.617, 5.915], [4.089, 8.578, 6.892], [9.595, 5.86, 1.865], [0.455, 4.703, 1.484], [6.465, 2.003, 6.878], [6.924, 8.707, 7.832], [8.541, 8.705, 8.265], [5.985, 0.215, 4.549], [5.692, 2.758, 3.246], [7.257, 1.186, 5.286], [10.125, 2.083, 6.452], [4.882, 1.253, 3.558], [9.795, 7.614, 7.957], [3.475, 5.37, 3.343], [8.633, 2.307, 1.17], [2.287, 6.681, 3.854], [4.54, 2.151, 0.437], [3.606, 7.169, 7.964], [7.4, 2.959, 5.633], [5.722, 0.562, 6.262], [4.975, 5.976, 8.306], [1.342, 5.132, 7.099], [3.638, 8.199, 0.513], [4.394, 0.787, 5.125], [1.129, 1.566, 7.029], [7.486, 3.946, 1.03], [7.226, 8.756, 9.678], [4.284, 5.431, 1.689], [3.553, 6.455, 0.445], [7.18, 0.057, 10.004]], "Si": [[2.107, 5.742, 1.9], [1.293, 1.965, 3.006], [0.64, 7.066, 9.706], [6.769, 5.493, 3.813], [1.31, 0.82, 5.159], [3.032, 2.227, 7.603], [6.41, 8.769, 4.215], [4.687, 0.434, 1.783], [4.046, 9.214, 9.075], [2.198, 4.299, 8.922], [8.09, 8.807, 2.495], [7.017, 5.674, 8.367], [2.84, 3.652, 4.2], [10.066, 7.537, 2.923], [7.285, 6.928, 5.653], [0.194, 0.473, 9.982], [10.202, 4.415, 4.686], [7.007, 7.461, 0.794], [6.825, 1.908, 8.952], [4.65, 6.583, 6.217], [7.594, 0.55, 1.535], [3.056, 9.608, 5.269], [1.758, 0.267, 1.37], [5.429, 3.712, 1.402], [10.187, 3.971, 7.513], [0.635, 6.626, 5.163]]}}, "structure_relaxed_by_dft": {"cubic_cell_side_angstrom": 10.446, "positions_angstrom": {"B": [[1.608, 4.49, 5.538], [3.091, 8.396, 3.486], [5.048, 6.157, 3.077], [5.493, 4.819, 7.214], [9.913, 5.481, 0.097], [9.029, 3.374, 6.002], [8.175, 5.762, 0.849], [8.461, 3.278, 2.596], [8.249, 3.01, 9.983], [5.137, 2.958, 9.545], [3.258, 1.096, 0.375], [4.849, 7.888, 3.247], [1.589, 7.77, 2.553], [8.197, 5.035, 2.47], [4.237, 8.853, 1.973], [8.089, 7.241, 7.465], [8.136, 4.771, 9.911], [5.906, 8.208, 6.421], [5.997, 9.635, 8.968], [4.563, 2.696, 4.696], [9.845, 2.436, 10.399], [5.638, 9.651, 7.286], [2.035, 6.34, 8.251], [9.997, 8.954, 9.055], [3.948, 6.73, 4.279], [3.618, 5.792, 9.333], [3.787, 1.849, 9.482], [6.256, 3.759, 4.553], [0.575, 3.97, 10.405], [4.994, 7.202, 1.458], [2.023, 7.499, 0.747], [7.377, 2.643, 3.801], [4.572, 4.406, 8.795], [9.614, 3.868, 9.4], [1.434, 0.591, 8.373], [0.519, 6.724, 7.074], [2.913, 0.402, 9.129], [2.493, 8.914, 1.658], [10.219, 2.942, 1.913], [5.7, 3.496, 6.18], [8.624, 9.873, 9.436], [9.766, 4.401, 2.847], [4.658, 2.032, 6.386], [6.58, 1.217, 3.276], [8.68, 1.644, 5.931], [4.116, 8.507, 6.867], [9.605, 5.884, 1.942], [0.449, 4.702, 1.502], [6.418, 2.035, 6.891], [6.945, 8.671, 7.891], [8.63, 8.791, 8.104], [5.981, 0.207, 4.581], [5.689, 2.752, 3.254], [7.271, 1.206, 5.228], [10.051, 2.166, 6.618], [4.892, 1.237, 3.57], [9.913, 7.679, 7.938], [3.477, 5.358, 3.35], [8.604, 2.33, 1.189], [2.286, 6.751, 3.815], [4.397, 2.241, 0.48], [3.602, 7.118, 7.991], [7.368, 2.941, 5.63], [5.708, 0.575, 6.285], [5.028, 6.001, 8.387], [1.351, 5.154, 7.095], [3.604, 8.162, 0.487], [4.395, 0.787, 5.142], [1.07, 1.475, 7.025], [7.511, 3.968, 1.055], [7.146, 8.79, 9.766], [4.302, 5.43, 1.684], [3.549, 6.411, 0.459], [7.156, 0.123, 9.948]], "Si": [[2.109, 5.738, 1.905], [1.286, 1.907, 3.027], [0.643, 7.008, 9.715], [6.791, 5.521, 3.836], [1.452, 0.728, 5.215], [2.99, 2.277, 7.614], [6.387, 8.769, 4.18], [4.679, 0.384, 1.824], [4.025, 9.138, 9.024], [2.169, 4.29, 8.901], [8.082, 8.834, 2.478], [7.065, 5.718, 8.388], [2.857, 3.631, 4.208], [10.067, 7.597, 2.992], [7.32, 6.979, 5.62], [0.097, 0.479, 9.932], [10.266, 4.379, 4.745], [6.999, 7.45, 0.829], [6.847, 1.969, 8.924], [4.662, 6.547, 6.197], [7.543, 0.568, 1.512], [3.095, 9.552, 5.223], [1.703, 0.258, 1.323], [5.447, 3.729, 1.41], [10.15, 4.063, 7.51], [0.646, 6.648, 5.05]]}}, "run_times": ["melt and quenches on learned NEPs in LAMMPS, and an anneal on PET-MAD-S 1.6, 6 runs (100 atoms): 4,993 to 5,432 s each on 4 vCPUs (AMD EPYC).", "r²SCAN+rVV10 relaxation in VASP, 6 runs (100 atoms): 321 to 542 s each on 16 vCPUs (AMD EPYC, Intel Xeon).", "r²SCAN response to a field in VASP, 2 runs (100 atoms): 502 to 982 s each on 16 vCPUs (AMD EPYC, Intel Xeon).", "r²SCAN+rVV10 force constants in VASP, 2 runs (100 atoms): 337 to 496 s each on 16 vCPUs (AMD EPYC, Intel Xeon).", "r²SCAN+rVV10 elastic constants in VASP, 6 runs (100 atoms): 443 to 787 s each on 16 vCPUs (AMD EPYC, Intel Xeon).", "HSE06 levels in VASP, 4 runs (100 atoms): 36 to 48 s each on 16 vCPUs (AMD EPYC, Intel Xeon).", "r²SCAN optical spectrum in VASP, 4 runs (100 atoms): 153 to 241 s each on 16 vCPUs (AMD EPYC, Intel Xeon).", "r²SCAN response to a field in VASP, with no result, 2 runs: 20 to 44 s each on 16 vCPUs (AMD EPYC, Intel Xeon)."]}